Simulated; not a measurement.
{"formula": "Ti2Fe3Sn2", "space_group": "R3m", "property": "orbital make-up of the electronic states", "method": {"name": "r²SCAN, with Löwdin's projections of the states", "program": "our DFT code", "known_error": "In our tests on 61 crystals, our DFT code and VASP agreed within 0.05 eV on a centre and 1 point on a share nine times in ten, but another choice of orbitals often changes a share by 10 to 60% of itself, and typically moves a centre by 0.1 eV, or by 0.3 for an early metal's d and 0.7 for a metal's p."}, "notes": ["Our DFT code projects the states on free atoms' orbitals, made orthogonal by Löwdin's method, and our own script averages over energy, so counts and shares are approximate.", "A shell's centre is the mean energy of the middle 80% of its filled states, over all its element's atoms, and its marks are the means around their 10% and 90% points. Its count includes its share of the bonds, so a formally empty shell has one too.", "Energies are from the Fermi level, and states are counted down to −12 eV, or −17 for Ti 3d, Sn 5s and Sn 5p. A shell may have gaps between its marks, so its centre is a mean and needn't be a level. Weight in a distant band can pull a mark far out, and the centre too.", "Densities of states are of both spins, and are converged to about 5%, except beside narrow peaks and in dips. Those at the Fermi level are averaged over about 0.1 eV, so beside a steep edge they take in its tail.", "The rest of the states lies in shells that aren't named, such as most elements' outer s, or in no orbital, as between the atoms. Most metals' empty p shells aren't projected on, so their neighbours' counts and shares take in part of that weight.", "These states are calculated without spin–orbit coupling, which would split Sn 5p.", "The remaining notes are on the crystal's structure and ground state.", "r²SCAN puts the magnetic metals Cr, Fe and Co too low in energy beside many of their compounds, so one that has been made can seem unstable, most of all where that element is among its competing phases.", "r²SCAN can give a metal moments that are too large, or that the real one lacks, and can choose the wrong order."], "values": {"filled_shells": {"Ti 3d": {"electrons_per_atom": 2.9, "centre_eV": -1.68, "lower_mark_eV": -4.4, "upper_mark_eV": -0.5}, "Fe 3d": {"electrons_per_atom": 6.8, "centre_eV": -2.44, "lower_mark_eV": -4.1, "upper_mark_eV": -0.6}, "Sn 5s": {"electrons_per_atom": 1.4, "centre_eV": -8.27, "lower_mark_eV": -9.6, "upper_mark_eV": -4.5}, "Sn 5p": {"electrons_per_atom": 3.3, "centre_eV": -3.26, "lower_mark_eV": -5.4, "upper_mark_eV": -1.0}}, "states_at_the_fermi_level_per_eV_per_atom": 0.7, "mean_states_per_eV_per_atom_in_ranges_from_the_fermi_level": {"−1.5 to 0 eV": 1.05, "−0.3 to 0 eV": 0.77, "0 to 0.3 eV": 0.59, "0 to 1.5 eV": 0.59}, "shares_at_the_fermi_level_percent": {"Fe 3d": 64, "Ti 3d": 20, "Sn 5p": 9, "Sn 5s": 1, "the rest": 7}, "states_at_the_fermi_level_per_eV_per_atom_of_its_element": {"Ti 3d": 0.49, "Fe 3d": 1.04, "Sn 5s": 0.014, "Sn 5p": 0.22}}, "structure": {"cell": {"a": 4.34, "c": 21.06}, "sites": [["Ti", "3a", 0, 0, 0], ["Ti", "3a", 0, 0, 0.4959], ["Fe", "3a", 0, 0, 0.1301], ["Fe", "3a", 0, 0, 0.6226], ["Fe", "3a", 0, 0, 0.872], ["Sn", "3a", 0, 0, 0.2549], ["Sn", "3a", 0, 0, 0.7453]], "relaxed_in": "r²SCAN", "starting_structure": "a calculated one from the Open Quantum Materials Database"}, "ground_state": {"method": "r²SCAN", "program": "our DFT code", "energy_above_hull_meV_per_atom": 85, "magnetic_order": "antiferromagnetic"}, "notes_on_the_results": {"notes": ["Within 1.5 eV of the Fermi level the density of states, per eV and atom and averaged over about 0.1 eV, is highest (1.58) at −1.25 eV. It stays above half of that from −1.53 to −0.53 eV, which reaches beyond those 1.5 eV. Within 1.5 eV of the Fermi level it is lowest (0.19) at +0.90 eV."]}, "run_times": {"this_property": ["Our DFT code, r²SCAN single point with density of states (14 atoms, 10×10×10 k-mesh, 18×18×18 k-mesh for the density of states, spin-polarised): 3.0 min on 16 vCPUs (AMD EPYC)."]}}